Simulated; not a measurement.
{"subject": "Diffusion of one H adatom on Ir(111)", "series": ["Adatoms on Ir(111), in which the adatom changes", "H adatoms on metals' close-packed faces, in which the substrate's metal changes"], "substrate": "The cell has Ir₆₄ and one adatom, in 10.84 × 10.84 Å at 60°, and is 22.1 Å high. It was cut from the fcc crystal (a = 3.834 Å in r²SCAN+rVV10), with close-packed rows along x, and its lowest 32 atoms are held. The clean slab was relaxed in each semilocal method, also from one random shake, which found nothing lower by over 0.02 eV. No other reconstruction was tried, whatever the real face does.", "method": {"r²SCAN+rVV10": "Plane-wave PAW in the DFT code, with a cutoff of 570 eV (the middle of a smooth one), 3 × 3 k-points centred on Γ, Gaussian smearing of 0.15 eV extrapolated to zero, and a dipole correction. Sites and saddles were run without spin, unless a test of each found a lower magnetic state. Each site and saddle is converged to 0.03 eV/Å on DFT's own forces, and each saddle's DFT curvature along its path is negative or nearly zero, unless a doubt says otherwise. Forces had an SCF tolerance of 1e-6 eV an atom, which is looser than the default. Each energy had the default, and the program's search for lower electronic states.", "PBEsol": "Converged in the same way at its own lattice constant (-0.1%), with a cutoff of 510 eV. r²SCAN+rVV10's points didn't give its barriers, so it had a search of its own, from those paths.", "RPBE": "Converged in the same way at its own lattice constant (+1.4%), with a cutoff of 510 eV. Its points began at r²SCAN+rVV10's, and it had no search of its own for other sites or paths.", "search": "The learned potential PET-MAD-S v1.6.0, corrected to this case's 13 r²SCAN+rVV10 points, proposed the structures. From 6 unlike places it found 3 sites and traced 4 paths between sites. Exchange with the surface's atoms isn't covered. Every energy here is DFT's, but which sites a saddle joins, and the stability of each point in other directions, rest on that corrected potential.", "left_out": "The energies have no zero-point or thermal part, and no spin–orbit coupling. The cell is neutral, and the surface has no defects but those named."}, "known_errors": ["Against 87 measured barriers on flat faces, mostly of metals, r²SCAN+rVV10's median error is 26% (0.08 eV), more often too high than too low, which misses our mark of 20%. Between cases that share an adatom or a substrate and differ by over 0.1 eV, it has the right order in 169 of 186 pairs, with a mean error of 47% of the mean difference. The measurements have errors too, and those of different laboratories sometimes differ severalfold. On the 67 that all three have, the median errors are 25% in r²SCAN+rVV10, 26% in PBEsol and 19% in RPBE.", "Against 26 measured adsorption energies of metal atoms, nearly all on metals, r²SCAN+rVV10's median error is 26% (0.53 eV; always guessing the measured median gives 15%), and it binds too strongly in 21. That misses our mark of 10%.", "A harder search from other starts, begun on another potential, was made for 24 random cases of this sort. It changed none of 31 barriers by over 0.03 eV, and 2 more had a value in only one of the searches. Rearranged structures are only met by chance, and it met one over 0.1 eV below the usual search's lowest in 1 of those cases. In one its lowest site was 1.6 eV (20%) higher.", "In 15 random cases on flat metals, two more layers with a finer k-mesh and more vacuum changed barriers by a mean of 0.01 eV (2% of their mean size) and at most 0.03 eV, and adsorption energies by a mean of 0.04 eV (1% or less of their mean size) and at most 0.14 eV. In 1 case the larger cell gave no barrier. In one more the two cells' lowest sites were unlike structures, 2.8 eV apart.", "In 11 random cases on flat metals, a wider cell changed barriers by a mean of 0.01 eV (3% of their mean size) and at most 0.07 eV, and adsorption energies by a mean of 0.04 eV (1% of their mean size) and at most 0.11 eV. In one more the two cells' lowest sites were unlike structures, 1.1 eV apart."], "meanings": "An adsorption energy is from the clean slab and the free atom, and is negative where the atom binds. A barrier for hopping is the highest saddle on the lowest route that was found from the adatom's lowest site to a copy of it, less that site's energy. A structure counts as rearranged, and not as a site, if an atom of the slab has left its place, or if the adatom lies over 2 Å below where it would touch the slab from above (by covalent radii).", "doubts": ["Some of these results are doubtful; see the notes after them."], "energies_eV": {"barrier for hopping, in the easiest direction": {"r²SCAN+rVV10": 0.175, "PBEsol": 0.069, "RPBE": 0.162}, "adsorption energy": {"r²SCAN+rVV10": -2.837, "PBEsol": -2.875, "RPBE": -2.573}}, "agreement_between_methods": ["The barrier for hopping spans 0.106 eV among these 3 methods, or 78% of their mean size.", "The adsorption energy spans 0.302 eV among these 3 methods, or 11% of their mean size.", "They agree on the sign of each energy that more than one of them gives."], "rates_per_second": {"about": "At 25, 100, 250 and 400 °C, for crossing one copy of that saddle from the site that its barrier counts from, by transition-state theory with no tunnelling or recrossing. Every method takes r²SCAN+rVV10's prefactors, which treat the adatom alone, on a held slab, as a quantum harmonic oscillator. The prefactors haven't been checked against measurements, and an error of 0.1 eV in a barrier changes a rate 49-fold at 25 °C and 5.6-fold at 400 °C.", "hopping, in the easiest direction": {"prefactor": "5.9e13, 4.6e13, 3.6e13, 3.2e13 (from vibrations of 12.2, 12.2 and 65.7 THz at the site, and 6.9 and 56.5 THz across the saddle)", "note": "The barrier is under 3 kT from 25 °C in PBEsol, and from 400 °C in RPBE. The motion is then no longer by separate hops, and the rate is only a scale.", "r²SCAN+rVV10": "6.5e10, 2.0e11, 7.5e11, 1.6e12", "PBEsol": "4.0e12, 5.4e12, 7.8e12, 9.7e12", "RPBE": "1.1e11, 3.0e11, 1.0e12, 2.0e12", "fastest_over_slowest": "62, 27, 10, 6.2"}}, "routes_in_r²SCAN+rVV10": {"barrier for hopping, in the easiest direction": "Routes of this height span the whole plane. On the corrected potential one of them has 2 moves, of 1.7 and 1.7 Å, and advances by (-1.4, -2.3) Å."}, "sites_and_saddles_in_r²SCAN+rVV10": {"lowest site": {"place": "the site atop an atom", "nearest_neighbours_A": "1 Ir at 1.59", "height_over_the_clean_slab's_outermost_atom_A": 1.67, "most_displaced_atom_of_the_slab": "Ir, by 0.08 Å", "adatom's_Bader_charge_e": -0.06, "adatom's_Hirshfeld_moment_muB": 0.0, "change_in_the_work_function_eV": 0.0, "atoms_around_the_adatom_A": "H 0.00 0.00 0.00; Ir 0.00 0.00 -1.59; Ir -2.72 0.00 -1.67; Ir -1.36 2.36 -1.67; Ir -1.36 -2.36 -1.67; Ir 1.36 2.36 -1.67; Ir 1.36 -2.36 -1.67; Ir 2.72 0.00 -1.67; Ir -1.35 -0.78 -3.83; Ir 0.00 1.55 -3.83; Ir 1.35 -0.78 -3.83"}, "saddle of the hop": {"energy_over_the_lowest_site_eV": 0.175, "place": "0.4 Å from a bridge", "nearest_neighbours_A": "1 Ir at 1.64", "height_over_the_clean_slab's_outermost_atom_A": 1.37, "most_displaced_atom_of_the_slab": "Ir, by 0.07 Å", "adatom's_Bader_charge_e": -0.08, "adatom's_Hirshfeld_moment_muB": 0.0, "change_in_the_work_function_eV": -0.02, "adatom's_rough_share_of_the_motion_along_the_path": 0.97, "atoms_around_the_adatom_A": "H 0.00 0.00 0.00; Ir 0.41 0.89 -1.31; Ir -0.96 -1.47 -1.36; Ir 1.79 -1.47 -1.38; Ir -2.32 0.91 -1.38; Ir 3.13 0.90 -1.37; Ir -0.95 3.25 -1.38; Ir -0.93 0.12 -3.54; Ir 1.77 3.24 -1.38; Ir 1.76 0.12 -3.54; Ir 0.41 -3.81 -1.37; Ir -3.66 -1.45 -1.37"}, "other site 1": {"energy_over_the_lowest_site_eV": 0.062, "place": "an fcc hollow (above no atom of the second layer)", "nearest_neighbours_A": "3 Ir at 1.89", "height_over_the_clean_slab's_outermost_atom_A": 1.02, "most_displaced_atom_of_the_slab": "Ir, by 0.05 Å", "adatom's_Bader_charge_e": -0.15, "adatom's_Hirshfeld_moment_muB": 0.0, "change_in_the_work_function_eV": -0.03, "atoms_around_the_adatom_A": "H 0.00 0.00 0.00; Ir 1.39 -0.80 -1.00; Ir 0.00 1.60 -1.00; Ir -1.39 -0.80 -1.00; Ir 0.00 -3.15 -1.02; Ir -2.73 1.57 -1.02; Ir 2.73 1.58 -1.02; Ir 1.35 0.78 -3.19; Ir 0.00 -1.56 -3.19; Ir -1.35 0.78 -3.19"}}, "in_the_other_searches": {"PBEsol": {"lowest site": {"place": "an fcc hollow (above no atom of the second layer)", "nearest_neighbours_A": "3 Ir at 1.89", "size_of_the_adatom's_moment_muB": 0.0}, "saddle of the easiest hop": {"place": "a bridge", "nearest_neighbours_A": "2 Ir at 1.79", "size_of_the_adatom's_moment_muB": 0.0}}}, "clean_surface": {"work_function_eV": {"r²SCAN+rVV10": 5.57, "PBEsol": 5.57, "RPBE": 5.31}, "top_layer's_d_band_centre_from_the_Fermi_level_eV": {"r²SCAN+rVV10": {"Ir": -2.32}}}, "free_atom": {"moment_muB": {"r²SCAN+rVV10": 1.0, "PBEsol": 1.0, "RPBE": 1.0}}, "notes_on_the_results": {"doubts": ["The separate search in PBEsol gave a lower barrier for hopping in the easiest direction. Its saddle isn't quite r²SCAN+rVV10's, so the difference may be a missed path's, and not the functional's."]}, "run_times": ["r²SCAN+rVV10 relaxation of a bulk metal in the DFT code (1 atoms): 12 s on 8 vCPUs (AMD EPYC).", "r²SCAN+rVV10 relaxation of a clean slab (64 atoms): 551 s on 16 vCPUs (AMD EPYC).", "search for sites and paths on the learned potential PET-MAD-S v1.6.0 (65 atoms): 64 s on 8 vCPUs (Intel Xeon).", "r²SCAN+rVV10 single points that steer the search in the DFT code, 3 runs (65 atoms): 102 to 222 s each on 16 vCPUs (AMD EPYC, Intel Xeon, Intel Xeon 6975P-C).", "search for sites and paths on the learned potential PET-MAD-S v1.6.0, corrected to the DFT points so far, 7 runs (65 atoms): 80 to 232 s each on 8 vCPUs (AMD EPYC, Intel Xeon).", "r²SCAN+rVV10 points that settle a minimum, and its search for lower states, in the DFT code, 2 runs (65 atoms): 676 to 1,461 s each on 16 vCPUs (AMD EPYC, AMD EPYC 9755).", "r²SCAN+rVV10 points that settle a saddle, and its search for lower states, in the DFT code (65 atoms): 746 s on 16 vCPUs (Intel Xeon).", "r²SCAN+rVV10 single point of a clean slab, with the search for lower states, in the DFT code (64 atoms): 474 s on 16 vCPUs (AMD EPYC).", "r²SCAN+rVV10 states of a free atom in the DFT code (1 atoms): 39 s on 8 vCPUs (AMD EPYC).", "r²SCAN+rVV10 single points for the adatom's vibrations in the DFT code, 2 runs (65 atoms): 246 to 289 s each on 16 vCPUs (AMD EPYC).", "PBEsol relaxation of a bulk metal in the DFT code (1 atoms): 8 s on 8 vCPUs (AMD EPYC).", "PBEsol relaxation of a clean slab, 2 runs (64 atoms): 17 to 185 s each on 16 vCPUs (AMD EPYC).", "PBEsol single point of a clean slab, with the search for lower states, in the DFT code (64 atoms): 302 s on 16 vCPUs (AMD EPYC).", "PBEsol states of a free atom in the DFT code (1 atoms): 8 s on 8 vCPUs (AMD EPYC).", "PBEsol points that settle a minimum, and its search for lower states, in the DFT code, 3 runs (65 atoms): 226 to 681 s each on 16 vCPUs (AMD EPYC, Intel Xeon, Intel Xeon Platinum 8488C).", "PBEsol points that settle a saddle, and its search for lower states, in the DFT code, 2 runs (65 atoms): 527 to 559 s each on 16 vCPUs (AMD EPYC, Intel Xeon).", "PBEsol single points that steer the search in the DFT code (65 atoms): 87 s on 16 vCPUs (Intel Xeon).", "RPBE relaxation of a bulk metal in the DFT code (1 atoms): 9 s on 8 vCPUs (AMD EPYC).", "RPBE relaxation of a clean slab, 2 runs (64 atoms): 16 to 190 s each on 16 vCPUs (AMD EPYC).", "RPBE single point of a clean slab, with the search for lower states, in the DFT code (64 atoms): 960 s on 16 vCPUs (Intel Xeon).", "RPBE states of a free atom in the DFT code (1 atoms): 10 s on 8 vCPUs (AMD EPYC).", "RPBE points that settle a minimum, and its search for lower states, in the DFT code, 2 runs (65 atoms): 239 to 564 s each on 16 vCPUs (AMD EPYC, Intel Xeon).", "RPBE points that settle a saddle, and its search for lower states, in the DFT code (65 atoms): 533 s on 16 vCPUs (Intel Xeon 6975P-C)."]}